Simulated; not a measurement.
{"formula": "CaHf(BO3)2", "space_group": "R-3", "property": "elastic stiffness", "method": {"name": "r²SCAN, from the stresses under strains of about 1% with the atoms relaxed, at 0 K", "program": "dft", "known_error": "In our tests of r²SCAN on semiconductors and insulators without moments, the bulk modulus was typically 6% from the measured one (167 crystals), and the shear modulus 4%, mostly too high (57)."}, "notes": ["The constants are the independent ones, in Voigt's notation, with x along a and y in the plane of a and b.", "The first three moduli are a polycrystal's, as Hill's means of Reuss's and Voigt's bounds, and they give the sound speeds and the Debye temperature. The hydrostatic bulk modulus is a single crystal's, in the limit of zero pressure. The minimum conductivity is Cahill's estimate of what vibrations alone would carry in the same solid fully disordered, at high temperature, and isn't the crystal's.", "An elastically stable crystal can still have unstable vibrations.", "The values leave out spin–orbit coupling.", "The remaining notes are on the crystal's structure and ground state.", "The gap in r²SCAN is typically 20 to 30% too narrow, by our tests."], "values": {"bulk_modulus_GPa": 125, "shear_modulus_GPa": 61.6, "young_modulus_GPa": 159, "poisson_ratio": 0.29, "elastically_stable": true, "elastic_constants_GPa": {"C11": 273, "C12": 85.8, "C13": 81.0, "C33": 141, "C44": 49.4, "C14": 20.6, "C15": -9.5}, "density_g_per_cm3": 4.97, "hydrostatic_bulk_modulus_GPa": 118, "bulk_modulus_bounds_GPa": [118, 132], "shear_modulus_bounds_GPa": [55.3, 67.9], "universal_anisotropy_index": 1.3, "bulk_over_shear_modulus": 2.03, "young_moduli_along_x_y_z_GPa": [205, 205, 105], "linear_compressibilities_along_x_y_z_per_TPa": [1.6, 1.6, 5.25], "longitudinal_sound_speed_km_per_s": 6.46, "transverse_sound_speed_km_per_s": 3.52, "mean_sound_speed_km_per_s": 3.93, "debye_temperature_K": 522, "minimum_lattice_thermal_conductivity_W_per_m_K": 1.5}, "structure": {"cell": {"a": 4.924, "c": 16.055}, "sites": [["Ca", "3a", 0, 0, 0], ["Hf", "3b", 0, 0, 0.5], ["B", "6c", 0, 0, 0.243], ["O", "18f", 0.0381, 0.4064, 0.9102]], "relaxed_in": "r²SCAN", "starting_structure": "a calculated one, made by putting other elements into a structure from the Materials Project or the Crystallography Open Database and relaxing it with the learned potential PET-OMat"}, "ground_state": {"method": "r²SCAN", "program": "dft", "energy_above_hull_meV_per_atom": 0, "magnetic_order": "none"}, "run_times": {"this_property": ["r²SCAN relaxation in a fixed cell for the elastic constants, 3 runs (10 atoms, 196 k-points): from 6 s (1 step) to 22 s (4 steps) on 4 vCPUs (Intel Xeon), summing to 49 s.", "r²SCAN relaxation in a fixed cell for the elastic constants, 2 runs (10 atoms, 196 k-points): 8 s (4 steps) and 16 s (5 steps) on 16 vCPUs (Intel Xeon).", "Together these used 9.7 vCPU-minutes."]}}